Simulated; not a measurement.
{"formula": "Y2(CN2)3", "space_group": "R-3c", "property": "electric field gradients and quadrupole couplings", "method": {"name": "r²SCAN", "program": "dft", "known_error": "In our tests on 74 crystals, 83 quadrupole couplings of various elements lay typically 10% from the measured ones, and within 25% four times in five, though small ones can be far off."}, "notes": ["The gradients are for atoms at rest. Vzz is the tensor's principal value of largest size. A coupling is the size of eQVzz/h, for the isotope's tabulated quadrupole moment Q (Stone, IAEA, INDC(NDS)-0833, 2021).", "The remaining notes are on the crystal's structure and ground state.", "The gap in r²SCAN is typically 20 to 30% too narrow, by our tests."], "values": {"sites": {"Y": {"Vzz_1e21_V_per_m2": -0.58, "asymmetry": 0.0}, "C": {"Vzz_1e21_V_per_m2": -4.21, "asymmetry": 0.13}, "N": {"Vzz_1e21_V_per_m2": 1.52, "asymmetry": 0.47, "Vzz_axis": "towards a neighbouring C", "isotope": "14N", "quadrupole_coupling_size_MHz": 0.752, "highest_NQR_line_MHz": 0.651}}}, "structure": {"cell": {"a": 6.451, "c": 29.738}, "sites": [["Y", "12c", 0, 0, 0.1635], ["C", "18e", 0.2926, 0, 0.25], ["N", "36f", 0.0065, 0.4143, 0.9553]], "relaxed_in": "r²SCAN", "starting_structure": "a calculated one from the Materials Project"}, "ground_state": {"method": "r²SCAN", "program": "dft", "energy_above_hull_meV_per_atom": 7, "magnetic_order": "none"}, "notes_on_the_results": {"notes": ["By Löwdin's projections, N's p orbital along the axis of Vzz holds 1.34 electrons, and the two across it 1.41 each on average. These counts move charge from anions to cations, so they compare only between sites with like neighbours, and to about 0.03 electron. In our tests an imbalance of under 0.2 electron followed the gradient poorly.", "The remaining notes are on the crystal's structure and ground state.", "The crystal lies 7 meV per atom above another structure of this formula, one built by analogy with a form of Tm₂C₃N₆, in space group C2/m."]}, "run_times": {"this_property": ["r²SCAN single point with electric field gradients (22 atoms, 108 k-points): 9 s on 4 vCPUs (AMD EPYC).", "r²SCAN single point (22 atoms, 108 k-points): 13 s on 4 vCPUs (AMD EPYC).", "Together these used 88 vCPU-seconds."]}}